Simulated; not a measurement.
{"formula": "TlSrYCl6", "space_group": "P-31c", "property": "Bader charges", "method": {"name": "r²SCAN+rVV10, with Bader's analysis of the density", "program": "our DFT code", "known_error": "In our tests on over 100 crystals, our DFT code's and VASP's mean charges of an element differed by 0.01 e in the median, and by about 0.3 e at most, in perchlorates, where our DFT code's match a calculation with all the electrons."}, "notes": ["A Bader charge is not an oxidation state: in a salt it's usually smaller, and in an alloy it also counts how the atoms share the space.", "Our own script averages the atoms' charges, and gives any maximum of the density on a bond between two like atoms of a non-metal or metalloid to those atoms.", "The values leave out spin–orbit coupling.", "The remaining notes are on the crystal's structure and ground state.", "The gap of a halide in r²SCAN+rVV10 is typically 25 to 35% too narrow, by our tests.", "With spin–orbit coupling a gap in r²SCAN+rVV10 is usually too narrow, so it needn't be nearer the real one than the gap without."], "values": {"mean_charges_e": {"Tl": 0.79, "Sr": 1.63, "Y": 2.18, "Cl": -0.77}, "mean_basin_volumes_Å3": {"Tl": 33.1, "Sr": 19.1, "Y": 13.9, "Cl": 36.3}}, "structure": {"cell": {"a": 7.312, "c": 12.615}, "sites": [["Tl", "2b", 0, 0, 0], ["Sr", "2c", "1/3", "2/3", 0.25], ["Y", "2d", "2/3", "1/3", 0.25], ["Cl", "12i", 0.025, 0.3823, 0.6307]], "relaxed_in": "r²SCAN+rVV10", "starting_structure": "a calculated one from the Alexandria database"}, "ground_state": {"method": "r²SCAN+rVV10", "program": "our DFT code", "energy_above_hull_meV_per_atom": 61, "magnetic_order": "none"}, "notes_on_the_results": {"notes": ["The basins leave out 3% of the cell, where the density is under 0.001 electrons per bohr³."]}, "run_times": {"this_property": ["Our DFT code, r²SCAN+rVV10 single point with Bader charges (18 atoms, 75 k-points): 11 s on 16 vCPUs (Intel Xeon)."]}}